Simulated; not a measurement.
{"formula": "BaWO4", "space_group": "I4_1/a", "property": "Raman spectrum", "method": {"name": "harmonic modes at Γ, from force constants, Born charges and Raman tensors by perturbation theory in r²SCAN, with Placzek's formula for a powder's areas at 532 nm and 300 K, off resonance", "program": "The DFT code, with our own scripts for the modes, their symmetries and their areas", "known_error": "In our tests on 40 insulators, half of 110 measured Raman lines were met within 1.4%, and nine in ten within 7%; the line of largest area was the one that is measured strongest in 8 of 10 crystals (whose spectra we took from memory), and no efficiency was set against a measured one."}, "notes": ["Strongest means of largest area. Widths aren't calculated, and a narrow line may stand taller.", "Only a few kinds of bond are examined in naming a mode's motion, so it may also stretch others.", "The values leave out spin–orbit coupling.", "The remaining notes are on the crystal's structure and ground state.", "In a wide-gap oxide of Ti, V, Nb, Ta, Mo or W, the gap in r²SCAN is typically 0 to 15% below the measured edge of absorption, by our tests."], "structure": {"origin_choice": 2, "cell": {"a": 5.643, "c": 12.684}, "sites": [["Ba", "4a", 0, 0.25, 0.125], ["W", "4b", 0, 0.25, 0.625], ["O", "16f", 0.125, 0.0196, 0.7036]], "relaxed_in": "r²SCAN", "starting_structure": "a calculated one from the Materials Project"}, "values": {"lines_allowed_by_symmetry": 13, "strongest_line_cm-1": 938, "strongest_line_percent_of_area": 34, "strongest_line_efficiency_1e-9_per_cm_per_sr": 200, "total_efficiency_1e-9_per_cm_per_sr": 570, "lines": [{"frequency_cm-1": 62, "symmetry": "Bg", "area_percent_of_strongest": 12, "kinetic_energy_and_motion": "W 73%, O 15%; shifts WO₄ groups"}, {"frequency_cm-1": 78, "symmetry": "Eg", "area_percent_of_strongest": 16, "kinetic_energy_and_motion": "W 43%, Ba 38%, O 19%"}, {"frequency_cm-1": 101, "symmetry": "Eg", "area_percent_of_strongest": 4, "kinetic_energy_and_motion": "Ba 58%, W 30%"}, {"frequency_cm-1": 131, "symmetry": "Bg", "area_percent_of_strongest": 1, "kinetic_energy_and_motion": "Ba 88%"}, {"frequency_cm-1": 156, "symmetry": "Ag", "area_percent_of_strongest": 7, "kinetic_energy_and_motion": "O 100%; turns WO₄ groups"}, {"frequency_cm-1": 194, "symmetry": "Eg", "area_percent_of_strongest": 6, "kinetic_energy_and_motion": "O 89%; turns WO₄ groups"}, {"frequency_cm-1": 328, "symmetry": "Bg", "area_percent_of_strongest": 40, "kinetic_energy_and_motion": "O 99%; bends WO₄ groups"}, {"frequency_cm-1": 331, "symmetry": "Ag", "area_percent_of_strongest": 55, "kinetic_energy_and_motion": "O 100%; bends WO₄ groups"}, {"frequency_cm-1": 348, "symmetry": "Bg", "area_percent_of_strongest": 13, "kinetic_energy_and_motion": "O 96%; bends WO₄ groups"}, {"frequency_cm-1": 352, "symmetry": "Eg", "area_percent_of_strongest": 10, "kinetic_energy_and_motion": "O 93%; bends WO₄ groups"}, {"frequency_cm-1": 800, "symmetry": "Eg", "area_percent_of_strongest": 16, "kinetic_energy_and_motion": "O 88%; stretches W–O antisymmetrically"}, {"frequency_cm-1": 834, "symmetry": "Bg", "area_percent_of_strongest": 13, "kinetic_energy_and_motion": "O 87%; stretches W–O antisymmetrically"}, {"frequency_cm-1": 938, "symmetry": "Ag", "area_percent_of_strongest": 100, "kinetic_energy_and_motion": "O 100%; stretches W–O symmetrically"}], "optical_modes_by_where_symmetry_allows_them": {"Raman": "3Ag + 5Bg + 5Eg", "infrared": "4Au + 4Eu", "neither Raman nor infrared": "3Bu"}, "mean_electronic_permittivity": 3.27}, "measured": ["The measured highest Raman-active phonon that isn't an LO mode is 926 cm⁻¹, the highest Raman-active mode, at room temperature, by Raman scattering, on a single crystal (Manjón et al., arXiv:cond-mat/0605647, 2006).", "A measured frequency includes anharmonicity, which a harmonic one leaves out, and a mode that the measurement doesn't see can lie higher."], "ground_state": {"method": "r²SCAN", "program": "dft", "energy_above_hull_meV_per_atom": 0, "magnetic_order": "none"}, "notes_on_the_results": {"notes": ["This crystal's measured lines, matched by symmetry and order, are from Manjón et al. (arXiv:cond-mat/0605647; at 300 K) and as quoted by Manjón et al. (arXiv:cond-mat/0605647; at 300 K).", "In the vibration at 938 cm⁻¹, with the largest move of an atom taken as 0.1 Å, the first-order changes of length include +0.10 Å for W–O (1.78 Å long) and −0.08 to −0.05 Å for Ba–O (2.75 to 2.79 Å long, and changing most at 2.75).", "A separate calculation of its harmonic spectrum, by frozen waves, found no imaginary mode at its own wavevectors."]}, "run_times": {"this_property": ["r²SCAN DFPT Γ-point phonons, permittivity and Born charges with their ground state (12 atoms, 4×4×4 k-mesh, further k-points of its own for the field's response): 21 s on 16 vCPUs (AMD EPYC).", "r²SCAN DFPT Raman tensors and χ⁽²⁾ with their ground state (12 atoms, 3×3×3 k-mesh, further k-points of its own for the field's response): 29 s on 16 vCPUs (AMD EPYC).", "Together these used 13 vCPU-minutes."]}}